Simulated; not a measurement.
{"material": "amorphous As₅₀P₉Sb₉S₃₂", "nominal_atomic_percent": {"As": 50.0, "P": 9.0, "S": 32.0, "Sb": 9.0}, "how_its_cells_were_made": "A learned potential (a NEP) cooled 6 melts of about 100 atoms (starting temperature 1200 K) at 0.7 K/ps, under 0.3 GPa, and another, PET-MAD, annealed them. VASP, in r²SCAN+rVV10 without spin, then relaxed each glass's atoms and volume at 0 K. The melts were cooled under a load, which was chosen to bring six trial glasses near their measured densities. So fast a quench leaves more disorder than a real glass has, and the composition may really crystallise or unmix.", "cells": 6, "density": {"method": "The volume that VASP's r²SCAN+rVV10 gave after the learned potential's quench.", "known_error": "It was about 4% under the measured density in 32 chalcogenide glasses and films.", "g_per_cm3": 3.93}, "thermal_conductivity": {"method": "Calculated by the harmonic theory of Allen and Feldman, in r²SCAN+rVV10 without spin, by our plane-wave PAW DFT code. That relaxed each cell's atoms again at its volume, to 0.003 eV/Å, and found its force constants by perturbation theory, at 300 eV and Γ. They were interpolated to 4×4×4 wavevectors, with the long-ranged forces of the Born charges. Those forces are left out in cells 2 and 4, where the filled and empty levels at that k-point, which may be a defect's, lie within 0.5 eV, and the levels there are smeared by 0.05 eV. A mode's diffusivity sums its couplings to the others by the heat flux, and we gave that sum's delta function a Gaussian's standard deviation of 0.53 to 0.54 meV, which is four spacings of the lower half of the modes. The modes have Bose–Einstein statistics, and the structure is frozen at every temperature. Anharmonicity, the long free paths of sound waves, any electrons' heat and a film's interfaces are left out.", "known_error": "It usually reads low, and it failed its check on changes. For about 35 chalcogenide glasses and films at room temperature, it gave a median of about 0.75 of the measured value, and 0.6 to 1.15 for eight in ten. Most bulk selenides read about 0.7, as did Ge₂Sb₂Te₅, the best-measured film, while one laboratory's films and two Te-rich glasses mostly read high. It followed the changes among bulk Ge–Ga–Se glasses, but among like tellurides it did worse than assuming none. Other temperatures are unchecked, and many such glasses soften or crystallise below 600 K.", "numerical_tests": "In tests on about ten chalcogenide cells, another k-point moved the value at 300 K by up to 4%, and the recommended 500 eV by about 1% at most. Leaving out the Born charges' forces lowered it by 2 to 6%. VASP's force constants, with our own sum, gave 7% more in one cell. Twice the atoms moved GeSe₂'s by −1 ± 3%.", "cautions": ["Some of these results are doubtful; see the notes after them."], "at_300_k_w_per_m_k": 0.164, "its_standard_error_over_the_cells": 0.004, "by_cell_at_300_k_w_per_m_k": {"1": 0.172, "2": 0.149, "3": 0.165, "4": 0.175, "5": 0.156, "6": 0.169}, "thermal_diffusivity_at_300_k_mm2_per_s": 0.112, "by_temperature_w_per_m_k": {"100 K": 0.145, "150 K": 0.156, "200 K": 0.16, "250 K": 0.163, "300 K": 0.164, "400 K": 0.166, "500 K": 0.167, "600 K": 0.167}, "notes_on_the_results": {"cautions": ["In cell 2, some interpolated modes away from Γ are imaginary, and are left out."]}}, "minimum_thermal_conductivity": {"method": "Cahill and Pohl's formula, for comparison, with the speeds of sound from Voigt's averages of VASP's r²SCAN+rVV10 elastic constants. For those a learned potential proposed how the ions follow a strain.", "known_error": "It reads high. For about 35 chalcogenides, the value at 300 K was a median 1.3 times the measured one, and 1.1 to 2.1 for eight in ten. Such cells' Young's moduli average about 14% under the measured ones, so the speeds are probably a little low.", "longitudinal_and_transverse_speeds_km_per_s": [2.72, 1.48], "at_300_k_w_per_m_k": 0.35, "at_high_temperature_w_per_m_k": 0.36}, "thermodynamics": {"method": "Our harmonic sums over the same r²SCAN+rVV10 modes of our DFT code, at constant volume.", "known_error": "They weren't checked against measurements. They leave out anharmonicity, expansion, the glass transition and the configurational entropy.", "heat_capacity_j_per_g_k": {"100 K": 0.243, "150 K": 0.305, "200 K": 0.34, "250 K": 0.36, "300 K": 0.372, "400 K": 0.386, "500 K": 0.393, "600 K": 0.396}, "vibrational_entropy_at_300_k_j_per_k_and_mole_of_atoms": 35.3, "zero_point_energy_mev_per_atom": 34.5}, "vibrations": {"method": "Our sums over the same harmonic r²SCAN+rVV10 modes and Allen–Feldman diffusivities of our DFT code, with the cells pooled. A participation ratio is 1 where all atoms share a mode's energy equally.", "known_error": "They weren't checked against measurements. In four cells of various glasses, VASP's wavenumbers agreed within about 5 cm⁻¹ (root mean square). So small a cell describes the lowest band poorly, and overstates a localised mode's participation ratio.", "columns": ["per cent of the modes", "their mean diffusivity in mm²/s", "per cent of the conductivity at 300 K", "their mean participation ratio at Γ", "per cent of the infrared intensity at Γ, by the Born charges of cells 1, 3, 5 and 6"], "by_wavenumber_per_cm": {"0 to 50": [10.9, 0.371, 39.2, 0.4, 1.8], "50 to 100": [18.6, 0.189, 33.9, 0.42, 5.4], "100 to 150": [17.4, 0.098, 16.1, 0.33, 8.9], "150 to 200": [10.4, 0.039, 3.8, 0.17, 8.5], "200 to 250": [17.0, 0.027, 4.1, 0.15, 11.1], "250 to 300": [7.4, 0.017, 1.1, 0.08, 16.4], "300 to 350": [8.3, 0.02, 1.3, 0.07, 18.2], "350 to 400": [5.7, 0.012, 0.5, 0.05, 8.2], "400 to 450": [1.3, 0.002, 0.0, 0.03, 4.0], "450 to 500": [1.1, 0.003, 0.0, 0.03, 3.8], "500 to 550": [0.7, 0.001, 0.0, 0.02, 1.9], "550 to 600": [0.3, 0.012, 0.0, 0.03, 3.7], "600 to 650": [0.8, 0.008, 0.0, 0.02, 7.5], "650 to 700": [0.1, 0.001, 0.0, 0.02, 0.4]}}, "dielectric_response": {"method": "Perturbation theory in r²SCAN+rVV10 by our DFT code, on one shifted k-point, with the ions' part from the harmonic modes at Γ. One soft mode can dominate that part in a cell, so these are medians over cells 1, 3, 5 and 6.", "known_error": "These weren't checked against measurements, and defect levels in a quenched cell's gap can inflate them. In 99 chalcogenide cells the electronic constant was a median 6% above that of a method in VASP, and the static one 9%. In cells 1, 3, 5 and 6, the program warned that the k-points may be too few for this response.", "electronic_dielectric_constant": 10.7, "static_dielectric_constant": 15.8, "mean_born_charges_e": {"As": 0.46, "P": 1.18, "S": -1.84, "Sb": 2.84}}, "run_times": ["r²SCAN+rVV10 relaxation, perturbation theory with a field and Allen–Feldman sums in our DFT code, 4 runs (100 atoms): 627 to 745 s each on 16 vCPUs (AMD EPYC).", "r²SCAN+rVV10 relaxation, perturbation theory and Allen–Feldman sums in our DFT code, 2 runs (100 atoms): 569 to 697 s each on 16 vCPUs (AMD EPYC)."]}